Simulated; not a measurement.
{"formula": "K2U(PO4)2", "space_group": "P-3", "property": "refractive index and optical absorption", "method": {"name": "r²SCAN+U by independent particles, moved to HSE06's gap, without excitons, local fields, phonons or spin–orbit coupling", "program": "dft", "known_error": "We have no test on magnets, and in our tests on 54 other crystals with direct gaps over 1.2 eV, it missed the refractive index measured below the gap by 3% on average."}, "notes": ["In a magnet one shift for all transitions is crude, and those within an ion's own shell, which colour many such crystals, are missing. With uranium, spin–orbit coupling could lower the edge by anything from almost nothing to about 1.2 eV, and no value from this spectrum is corrected for that. If p, d or f levels of uranium form a band edge, spin–orbit coupling mixes them, which can brighten a weak or forbidden transition, though not one that parity forbids, and can shrink the spread between polarisations. r²SCAN+U misplaces the f levels of uranium, so the transitions from or to them are unreliable.", "Spin–orbit coupling, which is left out, splits a partly filled f shell, and may change the gap and this spectrum markedly.", "The onsets share the error of HSE06's gap. We have no test on such magnets, and in our tests on four magnetic dioxides of actinides HSE06 missed the measured gap by 0.3 eV on average.", "The remaining notes are on the crystal's structure and ground state.", "The ground state's moments on uranium are the spins alone, without the orbital moments that spin–orbit coupling brings. The real moments on uranium, and their order, may be quite different, or they may vanish.", "In our tests on UO₂, CeO₂ and CeF₃, the gap in r²SCAN+U was about 1 to 3 eV too narrow (against the measured gaps in Chen and Kaltsoyannis, J. Phys. Chem. C 126, 11426, 2022; Lukens et al., Chemical Science, 2023; and Itoh et al., Journal of Luminescence, 2009).", "With spin–orbit coupling a gap in r²SCAN+U is usually too narrow, so it needn't be nearer the real one than the gap without.", "r²SCAN+U can choose the wrong magnetic order, or give one to a crystal that really has none."], "caution": "Some of these results are doubtful; see the notes after them.", "values": {"refractive_index_at_long_wavelengths": 1.59, "electronic_permittivity": 2.53, "refractive_index_at_589_nm": 1.61, "refractive_index_at_589_nm_by_polarisation": {"across c": 1.6, "along c": 1.61}, "birefringence_at_long_wavelengths": 0.01, "birefringence_at_589_nm": 0.01, "abbe_number": 53, "onset_of_direct_absorption_at_1_per_μm_eV": 4.08, "onset_above_band_gap_eV": 0.52, "onset_of_direct_absorption_at_10_per_μm_eV": 6.21, "direct_absorption_at_589_nm_per_μm": 0, "efficiency_of_an_ideal_solar_cell_0.5_μm_thick_by_direct_absorption_percent": 0.1}, "structure": {"cell": {"a": 5.21, "c": 9.422}, "sites": [["K", "2d", "1/3", "2/3", 0.3567], ["U", "1a", 0, 0, 0], ["P", "2d", "1/3", "2/3", 0.7952], ["O", "2d", "1/3", "2/3", 0.6349], ["O", "6g", 0.0702, 0.3748, 0.8537]], "relaxed_in": "r²SCAN+U (U = 1 eV on uranium)", "starting_structure": "a guess, made by putting other elements into another crystal's structure, and relaxing or resizing it with learned potentials"}, "ground_state": {"method": "r²SCAN+U", "program": "dft", "energy_above_hull_meV_per_atom": 0, "magnetic_order": "ferromagnetic", "kind_of_order_is_decided_in_this_method": false}, "notes_on_the_results": {"notes": ["Every transition is moved up by 1.44 eV, which makes the least direct gap 3.56 eV, as in HSE06. That is also its band gap.", "The transition across r²SCAN+U's least direct gap, at L, is forbidden or nearly so: its Kane energy 2|p|²/m is under 0.01 eV. No transition at that point up to 3.0 eV higher has a mean Kane energy of 1 eV.", "Direct absorption that is under 1 per μm, but can still matter in a thick piece, begins at the least direct gap of 3.56 eV.", "Some polarisation reaches 1 per μm at 4.07 eV, but from 4.14 to 5.53 eV none does, and only at 5.57 eV do they all. By axis, it is first reached at 4.07 eV across c and 5.54 eV along c. In between, the strongest absorption falls back to 0.00 per μm, at 4.38 eV.", "Up to 11 eV, the mean ε₂, smoothed by 0.1 eV, has peaks of 1.5 at 6.8 eV, 0.83 at 7.5 eV and 1.5 at 9.2 eV.", "A weaker band lies below the main absorption, and the onset at 1 per μm may be either's.", "The remaining notes are on the crystal's structure and ground state.", "The magnetic order is undecided, since the lowest states are too close to rank with confidence."]}, "run_times": {"this_property": ["HSE06 single point with band energies, 2 runs (13 atoms, 36 k-points, bands at 2 k-points, spin-polarised): 1.8 to 2.1 min each on 16 vCPUs (Intel Xeon).", "PBEsol+U single point, 2 runs (13 atoms, 12 k-points, spin-polarised): 9 to 12 s each on 4 vCPUs (Intel Xeon).", "PBEsol+U search for the lowest filling of the orbitals (13 atoms, 12 k-points, spin-polarised, light settings): 33 s on 4 vCPUs (Intel Xeon).", "r²SCAN+U single point with independent-particle optics, 2 runs (13 atoms, 196 k-points, spin-polarised): 30 s (1 k-point for the optics, 33 empty bands) and 4.9 min (57 empty bands, k·p interpolation between the k-points) on 16 vCPUs (Intel Xeon).", "Together these used 2.5 vCPU-hours."]}}